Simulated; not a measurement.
{"formula": "HgCd3Se4", "space_group": "P-43m", "property": "point defect", "of": {"defect": "interstitial Cd"}, "method": {"name": "r²SCAN+rVV10 supercell at one k-point, searched from several starting structures in PBEsol, corrected for its size, and set against HSE06's band edges", "program": "VASP 6.6.1, with our DFT code for the band edges and the permittivity, and pydefect 0.10.1 for the correction"}, "notes": ["Charges from +2 to 0 were calculated, in a supercell of 48 atoms whose images lie 10.6 Å apart. There, at one mean-value k-point, away from Γ, VASP relaxed seven defect structures with PBEsol, and then, with r²SCAN+rVV10, the best at each charge that the defect held. A relaxation stops, often at its first step in the second functional, once it is predicted to gain under 4 meV more in the first or 8 meV in the second, and that gain is counted. One that runs out of steps may have up to 50 meV left. The size correction (after Kumagai and Oba) uses a static permittivity of 13.1.", "Only its likeliest places were calculated, so a lower one may have been missed. Only the nearest neighbours are listed, so longer bonds may be left out.", "The remaining notes are on the crystal's structure and ground state.", "Without spin–orbit coupling, a narrow gap in r²SCAN+rVV10 of a compound of Sb, Te, Hg or Tl can be too wide as well as too narrow.", "With spin–orbit coupling a gap in r²SCAN+rVV10 is usually too narrow, so it needn't be nearer the real one than the gap without."], "caution": "Some of these results are doubtful; see the notes after them.", "structure": {"cell": {"a": 6.112}, "sites": [["Hg", "1a", 0, 0, 0], ["Cd", "3c", 0, 0.5, 0.5], ["Se", "4e", 0.2516, 0.2516, 0.2516]], "relaxed_in": "r²SCAN+rVV10", "starting_structure": "a calculated one from the Alexandria database"}, "values": {"host_band_gap_eV": 1.07, "stable_charges": [2, 1, 0], "further_charges_may_be_stable": true, "transition_levels": [{"charges": "+2/+1", "above_valence_band_eV": 1.04, "below_conduction_band_eV": 0.03, "kind": "shallow donor"}, {"charges": "+1/0", "above_valence_band_eV": 1.06, "below_conduction_band_eV": 0.01, "kind": "shallow donor"}], "formation_energy_with_fermi_level_at_valence_band_top_eV": {"+2": -0.31, "+1": 0.72, "0": 1.78}, "formation_energy_with_fermi_level_in_mid_gap_eV": 0.75, "growth_for_these_energies": {"favours_the_defect": "most", "chemical_potentials_from_elements_at_0_K_eV": {"Cd": -0.95}, "in_equilibrium_with": ["the phases into which the crystal would decompose, in its place", "elemental Hg", "solid CdSe from the Materials Project", "solid HgSe from the Materials Project"]}, "opposite_growth": {"chemical_potentials_from_elements_at_0_K_eV": {"Cd": -1.45}, "in_equilibrium_with": ["the phases into which the crystal would decompose, in its place", "elemental Se", "solid CdSe from the Materials Project"], "adds_to_formation_energy_eV": 0.51}}, "ground_state": {"method": "r²SCAN+rVV10", "program": "our DFT code", "energy_above_hull_meV_per_atom": 9, "magnetic_order": "none"}, "notes_on_the_results": {"notes": ["Aligned by the mean electrostatic potential, HSE06's valence-band top lies 0.26 eV below r²SCAN+rVV10's, and its conduction-band bottom 0.26 eV above r²SCAN+rVV10's, whose gap is 0.55 eV with the supercell's settings. These values leave out spin–orbit coupling, which narrows the ground state's gap by 0.11 eV. Unless it is said below, a deep level stays put while those edges move, so its depth changes by that edge's shift.", "The level (+2/+1) is shallow: no deeper state of its electron was found by a search that began in PBEsol, and a hydrogen-like model with a calculated band mass of 0.083 free-electron masses binds it by roughly 0.027 eV. The level (+1/0) is shallow: no deeper state of its electron was found by a search that began in PBEsol, and a hydrogen-like model with a calculated band mass of 0.083 free-electron masses binds it by under 0.01 eV.", "At a charge of +2, it has 4 Se at 2.68 Å and 6 Cd at 3.18 Å.", "These energies put the crystal 9 meV per atom above its competing phases of other formulas, which is within the functional's error, so it is taken as level with them, which narrows the chemical potentials' range or fixes them. From its element at 0 K, whatever else that would form, it costs 0.95 eV less.", "No run was made at a negative charge, since the search stops where PBEsol shows no level of the defect's own for more electrons, so such a state isn't ruled out.", "With the Fermi level less than 0.16 eV above the valence-band top its energy is below zero, so it would form until it had pushed the Fermi level back."], "on_the_method": {"known_error": "This sort of defect wasn't checked systematically, but donors' levels deeper than 0.1 eV were 0.4 eV from measured ones on average, and anion vacancies' 0.6 eV; formation energies were 0.5 eV off for Schottky and Frenkel pairs, nearly all in halides, and a like calculation of neutral oxygen vacancies was 0.8 eV off."}}, "run_times": {"this_property": ["Our DFT code, r²SCAN single point, 2 runs (8 atoms): 7 s (54 k-points) and 10 s (256 k-points) on 4 vCPUs (AMD EPYC).", "Our DFT code, r²SCAN single point with band energies, 2 runs (8 atoms, 5×5×5 k-mesh): 6 s (bands at 2 k-points) and 14 s (bands at 36 k-points) on 4 vCPUs (AMD EPYC).", "Our DFT code, HSE06 single point (8 atoms, 5×5×5 k-mesh): 26 s on 16 vCPUs (AMD EPYC).", "Our DFT code, r²SCAN single point with band energies (8 atoms, 5×5×5 k-mesh, bands at 4 k-points): 6 s on 4 vCPUs (Intel Xeon 6975P-C).", "Our DFT code, r²SCAN DFPT Γ-point phonons, permittivity and Born charges with their ground state (8 atoms, 256 k-points, further k-points of its own for the field's response): 2.3 min on 4 vCPUs (AMD EPYC 9R45).", "pydefect, finite-size charge corrections, 6 runs: 2 to 4 s each on 4 vCPUs (Intel Xeon), summing to 18 s.", "Its runs, timed or not, include those on the perfect crystal, and any on an element, but not those behind its hull of competing phases."]}}